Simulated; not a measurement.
{"formula": "CaLaNi2P2", "space_group": "P-3m1", "property": "electric field gradients and quadrupole couplings", "method": {"name": "r²SCAN", "program": "our DFT code", "known_error": "In our tests on 74 crystals, 83 quadrupole couplings of various elements lay typically 10% from the measured ones, and within 25% four times in five, though small ones can be far off."}, "notes": ["The gradients are for atoms at rest. Vzz is the tensor's principal value of largest size. A coupling is the size of eQVzz/h, for the isotope's tabulated quadrupole moment Q (Stone, IAEA, INDC(NDS)-0833, 2021).", "The gradient at Ni is less sure than the known error says. In our repeats of gradients over 0.3 × 10²¹ V/m² that passed our other checks, our DFT code's and VASP's sizes differed by over a quarter at 17 of 48 sites of Ni and 12 of 44 of Ir, against 4% of all others."], "caution": "Some of these results are doubtful; see the notes after them.", "values": {"sites": {"Ca": {"Vzz_1e21_V_per_m2": -1.25, "asymmetry": 0.0, "isotope": "43Ca", "quadrupole_coupling_size_MHz": 1.23, "highest_NQR_line_MHz": 0.263}, "La": {"Vzz_1e21_V_per_m2": -7.6, "asymmetry": 0.0, "Vzz_axis": "along c", "isotope": "139La", "quadrupole_coupling_size_MHz": 37.9, "highest_NQR_line_MHz": 8.11}, "Ni": {"Vzz_1e21_V_per_m2": 4.67, "asymmetry": 0.0, "isotope": "61Ni", "quadrupole_coupling_size_MHz": 18.3, "highest_NQR_line_MHz": 9.15}, "P": {"Vzz_1e21_V_per_m2": -1.35, "asymmetry": 0.0}}}, "structure": {"cell": {"a": 3.928, "c": 8.271}, "sites": [["Ca", "1a", 0, 0, 0], ["La", "1b", 0, 0, 0.5], ["Ni", "2d", "1/3", "2/3", 0.2494], ["P", "2d", "1/3", "2/3", 0.7562]], "relaxed_in": "r²SCAN", "starting_structure": "a calculated one from the Alexandria database"}, "ground_state": {"method": "r²SCAN", "program": "our DFT code", "energy_above_hull_meV_per_atom": 0, "magnetic_order": "none"}, "notes_on_the_results": {"notes": ["At Ca, Ni and P, a coarser mesh of k-points may change the gradient by up to a quarter, or by 0.04 × 10²¹ V/m² where it is small."]}, "run_times": {"this_property": ["Our DFT code, r²SCAN single point with electric field gradients (6 atoms, 4,320 k-points): 15 s on 16 vCPUs (AMD EPYC).", "Our DFT code, r²SCAN single point with electric field gradients (6 atoms, 1,944 k-points): 24 s on 4 vCPUs (AMD EPYC).", "Together these used 5.6 vCPU-minutes."]}}